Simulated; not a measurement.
{"formula": "AgCuSe", "space_group": "Cmcm", "property": "Bader charges", "method": {"name": "r²SCAN, with Bader's analysis of the density", "program": "our DFT code", "known_error": "In our tests on over 100 crystals, our DFT code's and VASP's mean charges of an element differed by 0.01 e in the median, and by about 0.3 e at most, in perchlorates, where our DFT code's match a calculation with all the electrons."}, "notes": ["A Bader charge is not an oxidation state: in a salt it's usually smaller, and in an alloy it also counts how the atoms share the space.", "Our own script averages the atoms' charges, and gives any maximum of the density on a bond between two like atoms of a non-metal or metalloid to those atoms.", "The remaining notes are on the crystal's structure and ground state.", "r²SCAN puts Cu's and Ag's filled d levels too high, so such a compound's gap is typically 0.6 to 1.1 eV too narrow, and can close."], "structure": {"cell": {"a": 4.073, "b": 7.248, "c": 8.142}, "sites": [["Ag", "4a", 0, 0, 0], ["Cu", "4c", 0, 0.455, 0.25], ["Se", "4c", 0, 0.7855, 0.25]], "relaxed_in": "r²SCAN", "starting_structure": "a calculated one from the Open Quantum Materials Database"}, "values": {"mean_charges_e": {"Ag": 0.28, "Cu": 0.34, "Se": -0.62}, "mean_basin_volumes_Å3": {"Ag": 21.6, "Cu": 14.5, "Se": 24.0}}, "ground_state": {"method": "r²SCAN", "program": "our DFT code", "energy_above_hull_meV_per_atom": 42, "magnetic_order": "none"}, "notes_on_the_results": {"notes": ["The remaining notes are on the crystal's structure and ground state.", "Another structure of this formula, one from Alexandria in space group C2/m, lies 34 meV per atom below the crystal."]}, "run_times": {"this_property": ["Our DFT code, r²SCAN single point with Bader charges (6 atoms, 405 k-points): 16 s on 4 vCPUs (AMD EPYC)."]}}